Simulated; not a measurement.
{"formula": "CuTeSCl", "space_group": "P2_1/c", "property": "orbital make-up of the electronic states", "method": {"name": "r²SCAN+rVV10, with Löwdin's projections of the states", "program": "our DFT code", "known_error": "In our tests on 61 crystals, our DFT code and VASP agreed within 0.05 eV on a centre and 1 point on a share nine times in ten, but another choice of orbitals often changes a share by 10 to 60% of itself, and typically moves a centre by 0.1 eV, or by 0.3 for an early metal's d and 0.7 for a metal's p."}, "notes": ["Our DFT code projects the states on free atoms' orbitals, made orthogonal by Löwdin's method, and our own script averages over energy, so counts and shares are approximate.", "A shell's centre is the mean energy of the middle 80% of its filled states, over all its element's atoms, and its marks are the means around their 10% and 90% points. Its count includes its share of the bonds, so a formally empty shell has one too.", "The shares of the highest filled and the lowest empty state are means over any states that are degenerate with them. Those within 0.3 eV can differ, since a flatter band nearby can outweigh that state.", "The rest of the states lies in shells that aren't named, such as most elements' outer s, or in no orbital, as between the atoms. Most metals' empty p shells aren't projected on, so their neighbours' counts and shares take in part of that weight.", "These states are calculated without spin–orbit coupling, which would split Te 5p.", "The remaining notes are on the crystal's structure and ground state.", "r²SCAN binds monovalent Cu in halides too weakly against divalent Cu and the metal, by 0.3 to 0.5 eV for each Cu atom in our tests against measurement. So it makes the real CuCl, CuBr and CuI unstable, and halides with less Cu too stable.", "r²SCAN+rVV10 puts Cu's and Ag's filled d levels too high, so such a compound's gap is typically 0.6 to 1.1 eV too narrow, and can close."], "values": {"filled_shells": {"Cu 3d": {"electrons_per_atom": 9.7, "centre_eV": -1.46, "lower_mark_eV": -3.5, "upper_mark_eV": -0.4}, "Te 5s": {"electrons_per_atom": 1.9, "centre_eV": -11.29, "lower_mark_eV": -15.0, "upper_mark_eV": -5.6}, "Te 5p": {"electrons_per_atom": 3.7, "centre_eV": -3.49, "lower_mark_eV": null, "upper_mark_eV": -0.4}, "S 3p": {"electrons_per_atom": 4.4, "centre_eV": -3.91, "lower_mark_eV": null, "upper_mark_eV": -1.1}, "Cl 3p": {"electrons_per_atom": 5.6, "centre_eV": -3.53, "lower_mark_eV": -5.1, "upper_mark_eV": -0.9}}, "shares_within_0.3_eV_of_the_valence_band_top_percent": {"Cu 3d": 48, "Te 5p": 25, "Cl 3p": 13, "S 3p": 11, "the rest": 3}, "shares_within_0.3_eV_of_the_conduction_band_bottom_percent": {"Te 5p": 52, "S 3p": 27, "Cu 3d": 4, "Cl 3p": 4, "Te 5s": 2, "the rest": 11}, "shares_of_the_highest_filled_state_percent": {"Cu 3d": 52, "Te 5p": 20, "Cl 3p": 19, "S 3p": 6, "the rest": 3}, "shares_of_the_lowest_empty_state_percent": {"Te 5p": 48, "S 3p": 31, "Cu 3d": 5, "Te 5s": 3, "Cl 3p": 1, "the rest": 12}}, "structure": {"cell": {"a": 7.781, "b": 4.781, "c": 11.56, "beta": 117.13}, "sites": [["Cu", "4e", 0.1848, 0.1472, 0.2503], ["Te", "4e", 0.2828, -0.0131, 0.637], ["S", "4e", 0.4169, 0.6775, 0.8372], ["Cl", "4e", 0.0841, 0.1274, 0.884]], "relaxed_in": "r²SCAN+rVV10", "starting_structure": "a calculated one from the Alexandria database"}, "ground_state": {"method": "r²SCAN+rVV10", "program": "our DFT code", "energy_above_hull_meV_per_atom": 7, "magnetic_order": "none"}, "notes_on_the_results": {"notes": ["Part of Te 5p lies far down, among the s bands, which pull its lower mark down to −8.1 eV, so that isn't given as a value.", "Part of S 3p lies far down, among the s bands, which pull its lower mark down to −7.2 eV, so that isn't given as a value.", "Energies are from the valence-band top, and states are counted down to −12 eV, or −17 for Te 5s, Te 5p, S 3p and Cl 3p. A shell may have gaps between its marks, so its centre is a mean and needn't be a level. Weight in a distant band can pull a mark far out, and the centre too."]}, "run_times": {"this_property": ["Our DFT code, r²SCAN+rVV10 single point with density of states (16 atoms, 72 k-points, 576-point k-mesh for the density of states): 75 s on 16 vCPUs (Intel Xeon)."]}}